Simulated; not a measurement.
{"formula": "CsAgPaS3", "space_group": "Cmcm", "property": "Bader charges", "method": {"name": "r²SCAN+rVV10, with Bader's analysis of the density", "program": "our DFT code", "known_error": "In our tests on over 100 crystals, our DFT code's and VASP's mean charges of an element differed by 0.01 e in the median, and by about 0.3 e at most, in perchlorates, where our DFT code's match a calculation with all the electrons."}, "notes": ["A Bader charge is not an oxidation state: in a salt it's usually smaller, and in an alloy it also counts how the atoms share the space.", "Our own script averages the atoms' charges, and gives any maximum of the density on a bond between two like atoms of a non-metal or metalloid to those atoms.", "The values leave out spin–orbit coupling.", "The remaining notes are on the crystal's structure and ground state.", "Few compounds of Pa have been made, so a missing competing phase is likelier than usual.", "A partly filled 5f shell has several states in r²SCAN, and a calculation can end in one that is up to 0.1 eV per atom above the lowest, with another gap and another ranking of the magnetic orders.", "r²SCAN puts the filled 5f levels of protactinium too high and the empty ones too low, so the real gap may be much wider than r²SCAN's.", "With spin–orbit coupling a gap in r²SCAN+rVV10 is usually too narrow, so it needn't be nearer the real one than the gap without.", "r²SCAN+rVV10 can choose the wrong magnetic order, or give one to a crystal that really has none."], "caution": "The crystal's structure or ground state is in some doubt; see the notes after the results.", "values": {"mean_charges_e": {"Cs": 0.82, "Ag": 0.28, "Pa": 2.21, "S": -1.1}, "mean_basin_volumes_Å3": {"Cs": 36.4, "Ag": 19.5, "Pa": 20.2, "S": 30.0}}, "structure": {"cell": {"a": 4.154, "b": 15.062, "c": 10.615}, "sites": [["Cs", "4c", 0, 0.2591, 0.25], ["Ag", "4c", 0, 0.5447, 0.25], ["Pa", "4a", 0, 0, 0], ["S", "4c", 0, 0.9451, 0.25], ["S", "8f", 0, 0.3814, 0.5398]], "relaxed_in": "r²SCAN+rVV10", "starting_structure": "a calculated one from the Open Quantum Materials Database"}, "ground_state": {"method": "r²SCAN+rVV10", "program": "our DFT code", "energy_above_hull_meV_per_atom": 53, "magnetic_order": "antiferromagnetic"}, "notes_on_the_results": {"notes": ["The remaining notes are on the crystal's structure and ground state.", "The ground state's moments on protactinium are the spins alone, without the orbital moments that spin–orbit coupling brings. The real moments on protactinium, and their order, may be quite different, or they may vanish."]}, "run_times": {"this_property": ["Our DFT code, r²SCAN+rVV10 single point with Bader charges (24 atoms, 60 k-points, spin-polarised): 2.1 min on 16 vCPUs (Intel Xeon)."]}}